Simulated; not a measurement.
{"formula": "RhCuGe2", "space_group": "Pmc2_1", "property": "electric field gradients and quadrupole couplings", "method": {"name": "r²SCAN", "program": "dft", "known_error": "In our tests on 74 crystals, 83 quadrupole couplings of various elements lay typically 10% from the measured ones, and within 25% four times in five, though small ones can be far off."}, "notes": ["The gradients are for atoms at rest. Vzz is the tensor's principal value of largest size. A coupling is the size of eQVzz/h, for the isotope's tabulated quadrupole moment Q (Stone, IAEA, INDC(NDS)-0833, 2021). A site's number counts its element's sites in the structure's order."], "caution": "Some of these results are doubtful; see the notes after them.", "values": {"sites": {"Rh": {"Vzz_1e21_V_per_m2": 1.79, "asymmetry": 0.94}, "Cu": {"Vzz_1e21_V_per_m2": -1.75, "asymmetry": 0.2, "Vzz_axis": "at 40° to its shortest bond (to Ge)", "isotope": "63Cu", "quadrupole_coupling_size_MHz": 9.33, "highest_NQR_line_MHz": 4.7}, "Ge1": {"Vzz_1e21_V_per_m2": -10.7, "asymmetry": 0.03, "isotope": "73Ge", "quadrupole_coupling_size_MHz": 50.7, "highest_NQR_line_MHz": 8.46}, "Ge2": {"Vzz_1e21_V_per_m2": 6.32, "asymmetry": 0.42, "isotope": "73Ge", "quadrupole_coupling_size_MHz": 29.9, "highest_NQR_line_MHz": 4.92}}}, "structure": {"cell": {"a": 3.504, "b": 6.082, "c": 5.611}, "sites": [["Rh", "2a", 0, 0.068, 0], ["Cu", "2b", 0.5, 0.4429, 0.0089], ["Ge", "2a", 0, 0.3251, 0.3282], ["Ge", "2b", 0.5, 0.1664, 0.6898]], "relaxed_in": "r²SCAN", "starting_structure": "a calculated one from the Open Quantum Materials Database"}, "ground_state": {"method": "r²SCAN", "program": "dft", "energy_above_hull_meV_per_atom": 54, "magnetic_order": "none"}, "notes_on_the_results": {"notes": ["By Löwdin's projections, Cu's d orbitals hold 9.66 electrons, and dxy + dx²−y² − (dxz + dyz)/2 − dz² is +0.02, with z along the axis of Vzz. These counts move charge from anions to cations, so they compare only between sites with like neighbours, and to about 0.03 electron. A positive imbalance makes Vzz more positive, but uneven p orbitals, which aren't counted, often outweigh it.", "At Rh, Ge1 and Ge2, a coarser mesh of k-points may change the gradient by up to a quarter, or by 0.04 × 10²¹ V/m² where it is small.", "Where the asymmetry is near 1, Vzz's sign and axis say little."]}, "run_times": {"this_property": ["r²SCAN single point with electric field gradients, 2 runs (8 atoms): 44 s (1,584 k-points) and 71 s (3,300 k-points) on 16 vCPUs (Intel Xeon).", "r²SCAN single point (8 atoms, 672 k-points): 79 s on 4 vCPUs (Intel Xeon).", "Together these used 36 vCPU-minutes."]}}